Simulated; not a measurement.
{"formula": "CrZrSbO6", "space_group": "P4_2nm", "property": "Mössbauer parameters", "of": {"nucleus": "121Sb"}, "method": {"name": "r²SCAN", "program": "dft", "known_error": "In our tests its isomer shifts missed 16 measured ones by 0.5 mm/s on average, and its quadrupole couplings missed 83 measured ones of various elements, three of them Sb's, by 10% in the median."}, "notes": ["Those differ slightly, which adds to the error of any difference between the runs, and can by itself fail a check.", "The parameters are for atoms at rest. Velocities are for the γ ray of 37.13 keV. They are calculated without the U, on the structure and in the magnetic order that r²SCAN+U gave. The coupling is eQVzz, for the ground level's tabulated quadrupole moment Q of −543 mb (Stone, IAEA, INDC(NDS)-0833, 2021).", "The hyperfine field rests on the calculated magnetic order, leaves out its orbital and dipolar parts, and isn't given as a value. At Sb in Pd₂MnSb it was 15% too large (Phys. Rev. C 13, OSTI 7362589).", "The isomer shift is against InSb, from the density at the nucleus by a straight line that is fitted to the measured shifts of 16 sites. In our tests that line put InSb itself at +0.47 mm/s, and not at zero. How well it ranks similar crystals hasn't been tested.", "Spin–orbit coupling is left out, which can move the gradients at and beside Sb. In our tests it moved some heavy elements' by next to nothing, and Bi's in Bi₂Se₃ by over half.", "The gradients are those of the magnetic state, whose order, uneven filling of the orbitals or slight distortion can give a site a gradient or an asymmetry that the structure's symmetry forbids.", "The remaining notes are on the crystal's structure and ground state.", "In our tests on oxides, the gap in r²SCAN with a U missed measured ones by 0.5 eV on average, and was about as often too wide as too narrow.", "r²SCAN+U can choose the wrong magnetic order, or give one to a crystal that really has none."], "values": {"sites": {"Sb": {"isomer_shift_mm_per_s": 8.12, "quadrupole_coupling_mm_per_s": 2.01, "Vzz_1e21_V_per_m2": -4.59, "asymmetry": 0.08, "Vzz_axis": "along c", "contact_hyperfine_field_T": null}}}, "structure": {"cell": {"a": 4.709, "c": 9.357}, "sites": [["Cr", "2a", 0, 0, 0], ["Zr", "2a", 0, 0, 0.3304], ["Sb", "2a", 0, 0, 0.6658], ["O", "4c", 0.186, 0.186, 0.832], ["O", "4c", 0.1981, 0.1981, 0.5068], ["O", "4c", 0.2007, 0.2007, 0.1618]], "relaxed_in": "r²SCAN+U (U = 1 eV on Cr)", "starting_structure": "a calculated one from the Alexandria database"}, "ground_state": {"method": "r²SCAN+U", "program": "dft", "energy_above_hull_meV_per_atom": 43, "magnetic_order": "antiferromagnetic"}, "notes_on_the_results": {"notes": ["At Sb the calculation gives a contact hyperfine field of size 11.7 T.", "By Löwdin's projections, Sb's valence shell holds 0.99 s and 1.75 p electrons, of which the p orbital along the axis of Vzz holds 0.59 electrons, and the two across it 0.58 each on average. These counts move charge from anions to cations, so they compare only between sites with like neighbours, and to about 0.03 electron. In our tests an imbalance of under 0.2 electron followed the gradient poorly. In a few test crystals an s electron was worth about −19 mm/s of shift, and a p electron +1."]}, "run_times": {"this_property": ["r²SCAN single point (36 atoms, 32 k-points, spin-polarised): 49 s on 4 vCPUs (AMD EPYC).", "r²SCAN single point (36 atoms, 100 k-points, spin-polarised): 39 s on 16 vCPUs (AMD EPYC).", "r²SCAN single point with electric field gradients (36 atoms, 100 k-points, spin-polarised): 54 s on 16 vCPUs (Intel Xeon).", "r²SCAN single point (36 atoms, 100 k-points, spin-polarised): 34 s on 16 vCPUs (AMD EPYC).", "Together these used 37 vCPU-minutes."]}}